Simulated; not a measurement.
{"formula": "DyFe2Si2", "space_group": "I4/mmm", "property": "magnetic ground state among collinear orders", "method": {"name": "r²SCAN", "program": "our DFT code", "known_error": "On metals of V to Ni other than oxides and halides in our tests, it told rightly whether a magnet has a net moment or is an antiferromagnet in 82 of 96, made strong magnets' net moments 14% too large on average, and gave moments to 13 of 22 that have no magnetic order. Its competing phases and elements may have used one too. Put on one zero, their energies agreed within 0.13 meV per atom in nine of ten, but about one magnetic run in fifty ended in another state."}, "notes": ["The moments are spins alone, and a site's is that within a sphere whose radius is about 0.4 of its atom's shortest bond.", "The polarisation is averaged over about 0.1 eV.", "Moments that are too large can reverse the polarisation's sign, as they do in iron.", "Dy is calculated as trivalent, with its 4f electrons held in the core, so their moment and levels are left out. Its PAW file is pslibrary's, regenerated with an added f projector that was set by agreement with VASP.", "In our tests r²SCAN made most magnetic metals' net moments too large, a few by over half. A weak moment can be several times too large, and even a large one may not be real."], "caution": "Some of these results are doubtful; see the notes after them.", "structure": {"cell": {"a": 3.855, "c": 10.438}, "sites": [["Dy", "2a", 0, 0, 0], ["Fe", "4d", 0, 0.5, 0.25], ["Si", "4e", 0, 0, 0.3859]], "relaxed_in": "r²SCAN", "starting_structure": "a calculated one from the Materials Project"}, "values": {"magnetic_order_without_4f_moments": "ferromagnetic", "kind_of_order_is_decided_in_this_method": true, "net_moment_without_4f_moments_μB_per_formula_unit": 5.01, "magnetisation_without_4f_moments_T": 0.75, "site_moments_without_4f_moments_μB": {"Fe": 2.6, "Si": -0.06}, "spin_polarisation_at_fermi_level_percent_without_4f_moments": 12, "list_of_orders": [{"order": "parallel spins", "energy_meV_per_magnetic_atom": 0}, {"order": "spins opposed in none of the Fe–Fe pairs at 2.73 Å and all at 5.22 Å", "energy_meV_per_magnetic_atom": 41}, {"order": "spins opposed in half of the Fe–Fe pairs at 2.73 Å and all at 5.22 Å", "energy_meV_per_magnetic_atom": 141}, {"order": "spins opposed in half of the Fe–Fe pairs at 2.73 Å and none at 5.22 Å", "energy_meV_per_magnetic_atom": 158}, {"order": "spins opposed in all of the Fe–Fe pairs at 2.73 Å and none at 5.22 Å", "energy_meV_per_magnetic_atom": 195}]}, "ground_state": {"method": "r²SCAN", "program": "our DFT code", "energy_above_hull_meV_per_atom": 0}, "notes_on_the_results": {"notes": ["By their coarse meshes of k-points, the list's energies can be several meV off.", "This is the lowest state found from 21 collinear starts. The list's distances and energies, per Fe, are from rougher runs with fewer k-points, on one structure close to the final one. With the two compared states relaxed and with the full k-points, the best other state lies 38 meV per Fe higher. The list leaves out further states, from +257 up."]}}